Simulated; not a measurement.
{"formula": "BaMg11Pd", "space_group": "C2/m", "property": "plasma frequency and Fermi velocity", "method": {"name": "r²SCAN", "program": "The DFT code and BoltzTraP2 26.3.1", "known_error": "In our tests on 28 metals, its plasma frequencies missed the measured ones by 13% in the median and were mostly too high, most of all in the magnets Fe and FeSn, at 1.7 and 2.6 times the measured."}, "notes": ["BoltzTraP2 interpolated the bands from 4365 irreducible k-points. The sums over the Fermi surface are at 300 K, without spin–orbit coupling. The plasma frequency is Drude's, unscreened. All electrons are taken to have one mean free path λ, which isn't calculated. Correlations that make electrons heavier are left out."], "structure": {"cell": {"a": 5.722, "b": 14.722, "c": 7.812, "beta": 108.76}, "sites": [["Ba", "2a", 0, 0, 0], ["Mg", "2c", 0, 0, 0.5], ["Mg", "4e", 0.25, 0.25, 0], ["Mg", "8j", 0.0972, 0.3935, 0.2356], ["Mg", "8j", 0.1786, 0.1734, 0.3627], ["Pd", "2d", 0, 0.5, 0.5]], "relaxed_in": "r²SCAN", "starting_structure": "a calculated one from the Alexandria database"}, "values": {"plasma_frequency_eV": 4.15, "rms_fermi_velocity_1e5_m_per_s": 5.52, "resistivity_times_mean_free_path_1e-16_ohm_m2": 17.4, "lowest_plasma_frequency_eV": 3.88, "highest_plasma_frequency_eV": 4.57, "resistivity_times_mean_free_path_along_best_axis_1e-16_ohm_m2": 15.4, "resistivity_times_mean_free_path_along_worst_axis_1e-16_ohm_m2": 18.7}, "ground_state": {"method": "r²SCAN", "program": "dft", "energy_above_hull_meV_per_atom": 34, "magnetic_order": "none"}, "notes_on_the_results": {"notes": ["The plasma frequency is 4.57 eV at 20° from a, 3.96 at 3° from [101] and 3.88 along b, with a root mean square of 4.15. On their own k-mesh, these sums have 0.52 states per eV and atom at the Fermi level.", "The resistivity times λ is 15.4 × 10⁻¹⁶ Ω m² at 19° from [10−1], 18.4 along [101] and 18.7 along b, with a harmonic mean of 17.4."]}, "run_times": {"this_property": ["r²SCAN single point with band energies, 11 runs (13 atoms, 160 k-points): from 16 s (bands at 77 k-points) to 54 s (bands at 1,525 k-points) on 16 vCPUs (AMD EPYC), summing to 5.6 min.", "BoltzTraP2, band interpolation and Boltzmann transport, 4 runs (13 atoms): from 3 s (7 bands, 77 irreducible k-points) to 15 s (8 bands, 1,525 irreducible k-points) on 4 vCPUs (AMD EPYC), summing to 29 s.", "BoltzTraP2, band interpolation and Boltzmann transport (13 atoms, 8 bands, 4,365 irreducible k-points): 55 s on 32 vCPUs (AMD EPYC).", "Together these used 2.0 vCPU-hours."]}}